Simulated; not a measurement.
{"formula": "SrAuSb", "space_group": "P-6m2", "property": "electric field gradients and quadrupole couplings", "method": {"name": "r²SCAN+rVV10", "program": "dft", "known_error": "These runs use's own PAW data, which differ from the ground state's."}, "notes": ["The gradients are for atoms at rest. Vzz is the tensor's principal value of largest size. A coupling is the size of eQVzz/h, for the isotope's tabulated quadrupole moment Q (Stone, IAEA, INDC(NDS)-0833, 2021).", "Spin–orbit coupling is left out, which can move the gradients at and beside Au and Sb. In our tests it moved some heavy elements' by next to nothing, and Bi's in Bi₂Se₃ by over half."], "caution": "Some of these results are doubtful; see the notes after them.", "structure": {"cell": {"a": 4.655, "c": 4.499}, "sites": [["Sr", "1a", 0, 0, 0], ["Au", "1d", "1/3", "2/3", 0.5], ["Sb", "1f", "2/3", "1/3", 0.5]], "relaxed_in": "r²SCAN+rVV10", "starting_structure": "a calculated one from the Alexandria database"}, "values": {"sites": {"Sr": {"Vzz_1e21_V_per_m2": -0.82, "asymmetry": 0.0, "isotope": "87Sr", "quadrupole_coupling_size_MHz": 6.07, "highest_NQR_line_MHz": 1.01}, "Au": {"Vzz_1e21_V_per_m2": 38.6, "asymmetry": 0.0, "Vzz_axis": "along c", "isotope": "197Au", "quadrupole_coupling_size_MHz": 511, "highest_NQR_line_MHz": 255}, "Sb": {"Vzz_1e21_V_per_m2": -23.0, "asymmetry": 0.0, "isotope": "121Sb", "quadrupole_coupling_size_MHz": 302, "highest_NQR_line_MHz": 90.7}}}, "ground_state": {"method": "r²SCAN+rVV10", "program": "dft", "energy_above_hull_meV_per_atom": 41, "magnetic_order": "none"}, "notes_on_the_results": {"notes": ["By Löwdin's projections in the DFT code, Au's d orbitals hold 9.68 electrons, and dxy + dx²−y² − (dxz + dyz)/2 − dz² is −0.05, with z along the axis of Vzz. These counts move charge from anions to cations, so they compare only between sites with like neighbours, and to about 0.03 electron. A positive imbalance makes Vzz more positive, but uneven p orbitals, which aren't counted, often outweigh it.", "The gradient at Au is less sure than the known error says. Those of linear gold(I) were 11 to 38% too small, and those of square-planar gold(III) up to 1.9 mm/s off, most of all where the measured one is near zero.", "At Sr and Sb, a coarser mesh of k-points may change the gradient by up to a quarter, or by 0.04 × 10²¹ V/m² where it is small.", "The remaining notes are on the crystal's structure and ground state.", "The crystal lies 41 meV per atom above another structure of this formula, in space group P6_3/mmc."]}, "run_times": {"this_property": ["r²SCAN+rVV10 single point with electric field gradients (3 atoms, 14,400 k-points): 2.6 min on 4 vCPUs (Intel Xeon).", "r²SCAN+rVV10 single point with electric field gradients on a coarser k-mesh as a check (3 atoms, 5,400 k-points): 45 s on 4 vCPUs (Intel Xeon).", "r²SCAN+rVV10 single point (3 atoms, 2,940 k-points): 35 s on 4 vCPUs (Intel Xeon).", "Together these used 16 vCPU-minutes."]}}